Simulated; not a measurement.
{"conductor": "Ru (hcp)", "grain_boundary": "asymmetric 64° boundary (8 -9 1 12)/(3 2 -5 -18)", "guest": "O", "series": ["One O atom in each repeat of the asymmetric 64° boundary (8 -9 1 12)/(3 2 -5 -18) of Ru (hcp)"], "method_of_the_energies": "Plane-wave PAW DFT in our DFT code, at 0 K, without vibrations or spin–orbit coupling. The periodic cell has 288 atoms, and two boundaries about 16 Å apart, which an inversion makes alike. r²SCAN relaxed its atoms (to 0.015 eV/Å, on a coarser mesh, and without the program's test for saddles) and its third vector. The energies are single points on a mesh of 16 k-points in the whole zone, in a single layer along the normal, with a Gaussian smearing of 0.15 eV extrapolated to none, and with the search for lower electronic states on. Those in PBEsol and RPBE are on r²SCAN's structures, scaled evenly to each method's own bulk volume. The plane waves fade out smoothly around 540 eV in r²SCAN, 510 eV in PBEsol and 510 eV in RPBE. The segregation energy is the cost of moving the guest to the boundary from the perfect crystal, so a negative one favours the boundary. In the perfect crystal the guest has the lowest of 3 forms that r²SCAN relaxed, in holes that a learned potential proposed or in an atom's place. That cell is fixed, and has 144 sites and 66 k-points. Any of the host's atoms that are gained or lost count at the bulk's energy. The clean boundary has the same cutoffs and k-points.", "method_of_the_resistance": "Landauer transmission at zero bias between two semi-infinite perfect crystals, from plane-wave PAW DFT in our DFT code, in r²SCAN, PBEsol and LAK (the meta-GGA of Lebeda, Aschebrock and Kümmel), all on one structure. The junction's potential comes from a slab of 420 atoms, with about 15 Å or more of each crystal, k-points that span 38 Å or more, a Gaussian smearing of 0.1 eV and no search for lower electronic states. Each crystal's potential comes from a bulk run of its own. The plane waves fade out smoothly around 540 eV in r²SCAN, 510 eV in PBEsol and 570 eV in LAK. The conductance per area, G, is averaged over the electrons' energies at 300 K, with the atoms at rest, and is summed over 42 inequivalent k-points in r²SCAN, on a fixed mesh of 10×8. With G₁ and G₂ the perfect crystals' ballistic conductances, the specific resistance is 1/G − (1/G₁ + 1/G₂)/2, a formula that takes the arriving electrons' directions to be randomised. 1 fΩ m² is 10⁻¹⁵ Ω m². The junction is one boundary of the periodic cell, cut midway to the next on each side, and not relaxed again. The program's second, refined self-consistent run was left out.", "structure_found_by": "The clean boundary is the lowest that r²SCAN relaxed after a search on learned potentials. The learned potential PET-MAD relaxed one O atom in each of 186 of the boundary's holes, which gave 159 unlike sites that lie within 4 Å of its plane and beside a disturbed atom. This series takes that potential's three lowest, and others spread evenly over its ranks. This one was number 116 from the lowest, and r²SCAN relaxed it, with no annealing. The guests repeat with the cell.", "tests": "For three lone O and C atoms at such boundaries in Ru and Cu, finer meshes at the boundary changed the segregation energy by at most 0.025 eV (2.5%). A finer sum over k-points, with 15 Å of each crystal in place of 11, changed the added resistance by at most 3% of itself. Thicker grains weren't tested with a guest. Without one, grains about 1.7 times as thick changed the resistance by 7% in MoSi2, by 4% in Cu and by under 2% in seven other conductors. On 15 ordered grain boundaries in 11 conductors, 25 Å of each crystal in the slab changed the resistance by at most 0.5%. As a second code, SIESTA with TBtrans repeated 21 of our smaller general boundaries and faults in PBEsol, on the same structures and by the same formula. Of those, 9 had guests, and all were drawn at random. Our DFT code's whole resistance differed from SIESTA's by a median 0.9%, and by at most 19%.", "lab_check": "We found no usable measurement of what a known amount of an impurity adds to a boundary's resistance. On elemental metals' clean boundaries this method missed its lab check, as in earlier studies, since real polycrystals resisted up to several times as much. These energies haven't been compared with measurements.", "geometry": {"chosen": "At random, from the boundaries with unlike planes on the two sides that fit a small periodic cell, are turned by over 15° and lie over 10° from a symmetric one. It stands for a general boundary, but isn't a draw from a real film's.", "lower grain": {"plane": "(8 -9 1 12)", "along_x": "[-2 -5 7 -3]"}, "upper grain": {"plane": "(3 2 -5 -18)", "along_x": "[-5 -2 7 -3]"}, "disorientation_deg": 64, "that_smallest_equivalent_rotation's_axis_from_the_boundary's_normal_deg": 71, "largest_strain_of_either_grain_in_the_plane_percent": 0.09, "r²SCAN_lattice_constants_A": [2.704, 2.704, 4.262]}, "guests_per_nm2": 0.8, "segregation_energy_eV": {"r²SCAN": -0.55, "PBEsol": -0.56, "RPBE": -0.51}, "resistance": {"r²SCAN": {"specific_resistance_fOhm_m2": 0.762, "conductance_per_fOhm_m2": 0.7458, "perfect_crystal's_ballistic_conductance_per_fOhm_m2": {"lower grain": 1.69, "upper grain": 1.76}, "percent_of_channels_reflected": {"lower grain": 55.9, "upper grain": 57.7}, "percent_that_must_reflect_for_want_of_a_channel_at_the_same_wavevector_of_this_cell": {"lower grain": 2.0, "upper grain": 6.0}, "change_in_the_resistance_on_every_other_k_point_percent": 0.2}, "PBEsol": {"specific_resistance_fOhm_m2": 0.762, "conductance_per_fOhm_m2": 0.7437, "perfect_crystal's_ballistic_conductance_per_fOhm_m2": {"lower grain": 1.68, "upper grain": 1.75}, "percent_of_channels_reflected": {"lower grain": 55.8, "upper grain": 57.6}, "percent_that_must_reflect_for_want_of_a_channel_at_the_same_wavevector_of_this_cell": {"lower grain": 2.0, "upper grain": 6.0}, "change_in_the_resistance_on_every_other_k_point_percent": 0.3}, "LAK": {"specific_resistance_fOhm_m2": 0.769, "conductance_per_fOhm_m2": 0.7428, "perfect_crystal's_ballistic_conductance_per_fOhm_m2": {"lower grain": 1.7, "upper grain": 1.77}, "percent_of_channels_reflected": {"lower grain": 56.2, "upper grain": 58.0}, "percent_that_must_reflect_for_want_of_a_channel_at_the_same_wavevector_of_this_cell": {"lower grain": 2.0, "upper grain": 6.0}, "change_in_the_resistance_on_every_other_k_point_percent": 0.0}}, "its_range_across_methods_as_percent_of_their_mean": 1.0, "resistivity_that_one_such_boundary_across_a_line_every_10_nm_would_add_uOhm_cm": {"r²SCAN": 7.62, "PBEsol": 7.62, "LAK": 7.69}, "the_clean_boundary": {"r²SCAN_energy_J_m2": 2.11, "specific_resistance_fOhm_m2": {"r²SCAN": 0.692, "PBEsol": 0.692, "LAK": 0.699}}, "added_resistance": {"fOhm_m2": {"r²SCAN": 0.07, "PBEsol": 0.071, "LAK": 0.07}, "as_percent_of_the_clean": {"r²SCAN": 10.1, "PBEsol": 10.2, "LAK": 10.1}, "agreement": "Every method has the resistance rise.", "fOhm_m2_on_every_other_k_point": {"r²SCAN": 0.07, "PBEsol": 0.071, "LAK": 0.071}}, "the_boundary": {"about": "In r²SCAN, against the perfect crystal with as many atoms. An atom is disturbed if its dozen or so nearest neighbours lie, as a root mean square, over 0.26 Å from their places on either side. Those counts, the distances and the holes are of the host's atoms alone. A guest's neighbours reach to 1.25 times its shortest bond to another element, allowing for the atoms' sizes.", "guests": [{"height_over_the_boundary's_plane_A": 3.2, "neighbours_A": [["Ru", 1.91], ["Ru", 1.92], ["Ru", 1.94], ["Ru", 1.94]], "Voronoi_volume_A3": 10.1, "Bader_charge_e": -0.98}], "the_guest_in_the_bulk": {"sort": "an added atom", "neighbours_A": [["Ru", 1.88], ["Ru", 1.91], ["Ru", 1.91], ["Ru", 1.91]], "Voronoi_volume_A3": 9.9, "Bader_charge_e": -0.98}, "farthest_that_a_host_atom_moved_A": 0.38, "with_the_guests": {"repeat's_area_A2": 124.5, "excess_volume_A3_per_A2": 0.34, "disturbed_atoms_per_nm2": 35.3, "thickness_of_their_layer_A": 7.9, "change_in_pairs_within_3.24_A_per_nm2": {"Ru–Ru": -14.5}, "shortest_distances_A": {"Ru–Ru": {"here": 2.32, "in_the_bulk": 2.64}}, "roomiest_hole's_distance_to_its_atoms_A": {"here": 2.23, "in_the_bulk": 1.89}}, "clean": {"repeat's_area_A2": 124.5, "excess_volume_A3_per_A2": 0.28, "disturbed_atoms_per_nm2": 32.9, "thickness_of_their_layer_A": 5.3, "change_in_pairs_within_3.24_A_per_nm2": {"Ru–Ru": -15.3}, "shortest_distances_A": {"Ru–Ru": {"here": 2.32, "in_the_bulk": 2.64}}, "roomiest_hole's_distance_to_its_atoms_A": {"here": 2.22, "in_the_bulk": 1.89}}}, "structure": {"repeat_in_the_plane_A": [[10.6408, 0.0, 0.0], [1.3638, 11.6981, 0.0]], "lower_crystal": {"fills_the_heights_below_A": 0.0, "vectors_A": [[-10.6408, 0.0, 0.0], [-1.3638, -11.6981, 0.0], [2.4041, -1.2175, 0.2169]], "atoms_A": [["Ru", 1.792, 7.584, -2.567], ["Ru", 1.282, 7.027, -0.036]]}, "atoms_between_A": [["Ru", 10.721, 4.665, 0.043], ["Ru", 3.679, 5.822, 0.176], ["Ru", 2.486, 3.448, 0.224], ["Ru", 6.098, 4.585, 0.38], ["Ru", 4.888, 2.227, 0.465], ["Ru", 8.493, 3.368, 0.627], ["Ru", 7.294, 1.016, 0.7], ["Ru", 10.873, 2.147, 0.828], ["Ru", 11.052, 11.497, 0.892], ["Ru", 2.667, 0.935, 1.061], ["Ru", 2.844, 10.296, 1.144], ["Ru", 6.42, 11.422, 1.272], ["Ru", 5.228, 9.065, 1.337], ["Ru", 8.841, 10.202, 1.479], ["Ru", 7.622, 7.857, 1.585], ["Ru", 11.24, 9.012, 1.687], ["Ru", 10.039, 6.627, 1.768], ["Ru", 3.011, 7.77, 1.887], ["Ru", 1.803, 5.425, 1.985], ["Ru", 4.216, 4.188, 2.112], ["Ru", 5.399, 6.552, 2.146], ["Ru", 7.788, 5.328, 2.335], ["Ru", 6.606, 2.96, 2.439], ["Ru", 10.222, 4.101, 2.577], ["Ru", 9.018, 1.738, 2.655], ["Ru", 1.953, 2.909, 2.753], ["Ru", 0.761, 0.552, 2.835], ["Ru", 4.426, 1.664, 3.034], ["Ru", 4.56, 11.03, 3.123], ["Ru", 6.954, 9.809, 3.308], ["Ru", 6.775, 0.469, 3.313], ["Ru", 10.551, 10.892, 3.438], ["Ru", 9.347, 8.581, 3.506], ["Ru", 1.138, 7.403, 3.63], ["Ru", 2.329, 9.73, 3.759], ["Ru", 4.7, 8.516, 3.866], ["Ru", 3.49, 6.201, 3.97], ["Ru", 7.146, 7.236, 4.123], ["Ru", 5.946, 4.908, 4.164], ["Ru", 9.505, 6.137, 4.249], ["Ru", 8.326, 3.724, 4.33], ["Ru", 3.644, 3.736, 4.502], ["Ru", 1.328, 4.849, 4.556], ["Ru", 2.476, 1.258, 4.678], ["Ru", 10.742, 2.559, 4.7], ["Ru", 6.132, 2.404, 5.019], ["Ru", 8.553, 1.073, 5.141], ["Ru", 4.858, 0.118, 5.237], ["Ru", 8.666, 10.495, 5.311], ["Ru", 0.26, 0.061, 5.36], ["Ru", 11.055, 9.417, 5.573], ["Ru", 6.39, 9.179, 5.693], ["Ru", 4.013, 10.421, 5.722], ["Ru", 2.918, 8.075, 5.812], ["Ru", 5.21, 6.858, 5.825], ["Ru", 11.29, 6.943, 6.012], ["Ru", 8.948, 7.989, 6.068], ["Ru", 9.996, 4.632, 6.165], ["Ru", 7.341, 5.219, 6.351], ["Ru", 3.929, 2.609, 6.508], ["Ru", 3.115, 5.388, 6.588], ["Ru", 8.418, 2.814, 6.79], ["Ru", 1.435, 3.348, 7.008], ["Ru", 2.13, 0.812, 7.079], ["Ru", 6.76, 0.556, 7.096], ["Ru", 1.876, 10.377, 7.527], ["Ru", 6.986, 7.474, 7.527], ["Ru", 6.123, 3.124, 7.635], ["Ru", 6.39, 10.322, 7.784], ["Ru", 10.421, 1.244, 7.861], ["Ru", 4.48, 8.241, 8.01], ["Ru", 0.902, 5.729, 8.025], ["Ru", 10.822, 8.445, 8.082], ["Ru", 5.399, 5.609, 8.118], ["Ru", 4.438, 1.033, 8.328], ["Ru", 10.106, 10.995, 8.52], ["Ru", 9.857, 3.855, 8.567], ["Ru", 9.086, 6.371, 8.722], ["Ru", 3.655, 3.68, 8.747], ["Ru", 4.042, 10.738, 8.857], ["Ru", 8.513, 8.88, 8.88], ["Ru", 8.004, 1.887, 9.094], ["Ru", 3.104, 6.238, 9.136], ["Ru", 1.961, 1.703, 9.398], ["Ru", 7.379, 4.478, 9.475], ["Ru", 6.34, 0.038, 9.562], ["Ru", 2.382, 8.764, 9.568], ["Ru", 1.38, 4.148, 9.923], ["Ru", 1.629, 11.371, 9.946], ["Ru", 6.637, 7.001, 9.986], ["Ru", 5.602, 2.48, 10.158], ["Ru", 5.746, 9.523, 10.229], ["O", 7.636, 9.938, 10.243], ["Ru", 11.266, 6.824, 10.263], ["Ru", 10.252, 2.198, 10.482], ["Ru", 4.92, 5.065, 10.606], ["Ru", 10.609, 9.373, 10.628], ["Ru", 3.884, 0.484, 10.791], ["Ru", 9.554, 4.84, 10.883], ["Ru", 4.271, 7.618, 10.99], ["Ru", 8.548, 0.237, 11.081], ["Ru", 8.89, 7.405, 11.239], ["Ru", 3.243, 3.044, 11.267], ["Ru", 3.54, 10.217, 11.412], ["Ru", 7.839, 2.835, 11.526], ["Ru", 2.523, 5.645, 11.677], ["Ru", 1.504, 1.057, 11.906], ["Ru", 7.167, 5.396, 11.961], ["Ru", 8.321, 9.94, 12.022], ["Ru", 1.831, 8.231, 12.084], ["Ru", 6.145, 0.844, 12.183], ["Ru", 0.801, 3.649, 12.359], ["Ru", 6.472, 7.992, 12.406], ["Ru", 11.796, 10.791, 12.539], ["Ru", 5.459, 3.422, 12.624], ["Ru", 10.751, 6.233, 12.757], ["Ru", 5.789, 10.544, 12.803], ["Ru", 9.736, 1.664, 12.982], ["Ru", 4.75, 6.01, 13.045], ["Ru", 10.137, 8.769, 13.219], ["Ru", 3.741, 1.427, 13.278], ["Ru", 9.053, 4.245, 13.418], ["Ru", 4.083, 8.572, 13.472], ["Ru", 9.423, 11.427, 13.676], ["Ru", 3.051, 4.017, 13.712], ["Ru", 8.371, 6.82, 13.848], ["Ru", 3.383, 11.146, 13.908], ["Ru", 7.338, 2.26, 14.075], ["Ru", 2.351, 6.595, 14.13], ["Ru", 7.654, 9.381, 14.353], ["Ru", 1.333, 2.028, 14.366], ["Ru", 6.643, 4.851, 14.498], ["Ru", 1.674, 9.175, 14.568], ["Ru", 5.624, 0.277, 14.717], ["Ru", 0.644, 4.612, 14.795], ["Ru", 5.965, 7.408, 14.921], ["Ru", 10.266, 0.044, 15.004], ["Ru", 4.934, 2.851, 15.151], ["Ru", 10.595, 7.18, 15.219], ["Ru", 5.271, 10.006, 15.355], ["Ru", 9.57, 2.624, 15.439], ["Ru", 4.244, 5.425, 15.583], ["Ru", 9.913, 9.755, 15.677], ["Ru", 3.218, 0.866, 15.798]], "upper_crystal": {"fills_the_heights_above_A": 15.839, "vectors_A": [[-10.6408, 0.0, 0.0], [-1.3638, -11.6981, 0.0], [-1.0267, -4.5604, 0.2167]], "atoms_A": [["Ru", 3.219, 0.872, 15.803], ["Ru", 2.023, -0.549, 13.925]]}}, "run_times": ["relaxations of the guest in the boundary's holes, on the learned potential PET-MAD (288 atoms): 1,490 s on 32 vCPUs (AMD EPYC).", "r²SCAN relaxation of the boundary with its guest, in our DFT code (288 atoms): 26 s on one H200.", "r²SCAN single points of the grains' perfect crystals, in our DFT code, 2 runs (2 atoms): 10 to 17 s each on one H200.", "r²SCAN relaxation of the clean boundary, in our DFT code (286 atoms): 11 s on one H200.", "relaxations of the guest in the perfect crystal's holes, on the learned potential PET-MAD (145 atoms): 95 s on 16 vCPUs (Intel Xeon).", "r²SCAN relaxation of the guest in the perfect crystal, in our DFT code, 3 runs (144 to 145 atoms): 184 to 344 s each on 16 vCPUs (AMD EPYC).", "r²SCAN single point of the perfect supercell, in our DFT code (144 atoms): 56 s on 16 vCPUs (AMD EPYC).", "r²SCAN single point of the guest in the perfect crystal, in our DFT code (145 atoms): 90 s on one H200.", "r²SCAN single point of the perfect supercell, in our DFT code (144 atoms): 72 s on one H200.", "PBEsol relaxation of the bulk, in our DFT code (2 atoms): 8 s on 16 vCPUs (AMD EPYC).", "PBEsol single point of the guest in the perfect crystal, in our DFT code (145 atoms): 56 s on one H200.", "PBEsol single point of the perfect supercell, in our DFT code (144 atoms): 40 s on one H200.", "RPBE relaxation of the bulk, in our DFT code (2 atoms): 9 s on 16 vCPUs (AMD EPYC).", "RPBE single point of the guest in the perfect crystal, in our DFT code (145 atoms): 57 s on one H200.", "RPBE single point of the perfect supercell, in our DFT code (144 atoms): 44 s on one H200.", "r²SCAN single point of the bicrystal with its guests, in our DFT code (288 atoms): 127 s on one H200.", "PBEsol single point of the bicrystal with its guests, in our DFT code (288 atoms): 63 s on one H200.", "PBEsol single points of the grains' perfect crystals, in our DFT code (2 atoms): 16 s on one H200.", "RPBE single point of the bicrystal with its guests, in our DFT code (288 atoms): 70 s on one H200.", "RPBE single points of the grains' perfect crystals, in our DFT code (2 atoms): 11 s on one H200.", "r²SCAN single point of the bicrystal, in our DFT code (286 atoms): 116 s on one H200.", "PBEsol single point of the bicrystal, in our DFT code (286 atoms): 81 s on one H200.", "RPBE single point of the bicrystal, in our DFT code (286 atoms): 64 s on one H200.", "r²SCAN transmission in our DFT code, 2 runs (419 to 420 atoms): 437 to 454 s each on one H200.", "PBEsol transmission in our DFT code, 2 runs (419 to 420 atoms): 388 to 394 s each on one H200.", "LAK transmission in our DFT code, 2 runs (419 to 420 atoms): 487 s each on one H200.", "r²SCAN relaxation of the boundary with its guests taken out again, in our DFT code (286 atoms): 21 s on one H200."]}